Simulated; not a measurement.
{"formula": "Ti2Ir3In", "space_group": "P4/mmm", "property": "Bader charges", "method": {"name": "r²SCAN, with Bader's analysis of the density", "program": "our DFT code", "known_error": "In our tests on over 100 crystals, our DFT code's and VASP's mean charges of an element differed by 0.01 e in the median, and by about 0.3 e at most, in perchlorates, where our DFT code's match a calculation with all the electrons."}, "notes": ["Sites are numbered by element in the order of the structure's list, and are given only where an element's atoms differ by 0.05 e or more.", "A Bader charge is not an oxidation state: in a salt it's usually smaller, and in an alloy it also counts how the atoms share the space.", "Our own script averages the atoms' charges, and gives any maximum of the density on a bond between two like atoms of a non-metal or metalloid to those atoms.", "Electrons between the atoms, as in an electride, count as an atom's unless the density has a maximum there.", "The values leave out spin–orbit coupling."], "values": {"mean_charges_e": {"Ti": 1.58, "Ir": -1.29, "In": 0.72}, "charges_of_unlike_sites_e": {"Ir1": -1.46, "Ir2": -1.21}, "mean_basin_volumes_Å3": {"Ti": 8.7, "Ir": 20.4, "In": 14.9}}, "structure": {"cell": {"a": 2.967, "c": 10.614}, "sites": [["Ti", "2g", 0, 0, 0.1631], ["Ir", "1c", 0.5, 0.5, 0], ["Ir", "2h", 0.5, 0.5, 0.3118], ["In", "1b", 0, 0, 0.5]], "relaxed_in": "r²SCAN", "starting_structure": "a calculated one from the Alexandria database"}, "ground_state": {"method": "r²SCAN", "program": "our DFT code", "energy_above_hull_meV_per_atom": 46, "magnetic_order": "none"}, "run_times": {"this_property": ["Our DFT code, r²SCAN single point with Bader charges (6 atoms, 972 k-points): 15 s on 4 vCPUs (AMD EPYC)."]}}